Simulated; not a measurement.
{"formula": "RbSrScCl6", "space_group": "P-31c", "property": "effective masses", "method": {"name": "r²SCAN+rVV10 without spin–orbit coupling or phonons, as the bare bands' conductivity masses, averaged over each edge's carriers at 300 K", "program": "The DFT code and BoltzTraP2 26.3.1"}, "notes": ["A carrier's mass is the harmonic mean over directions.", "The distance to the next band is the least at one k-point, among the states within 0.1 eV of the edge.", "A density-of-states mass gives the effective density of states at 300 K, and can lie under the conductivity mass where a band isn't parabolic.", "Values are capped at 50 mₑ. A heavier mass is only rough, and the interpolation's noise can make it far too light.", "Coordinates of k are in the reciprocal axes of the conventional cell.", "The remaining notes are on the crystal's structure and ground state.", "The gap of a halide in r²SCAN+rVV10 is typically 25 to 35% too narrow, by our tests."], "caution": "Some of these results are doubtful; see the notes after them.", "structure": {"cell": {"a": 7.149, "c": 13.051}, "sites": [["Rb", "2b", 0, 0, 0], ["Sr", "2c", "1/3", "2/3", 0.25], ["Sc", "2d", "2/3", "1/3", 0.25], ["Cl", "12i", 0.0401, 0.3925, 0.6386]], "relaxed_in": "r²SCAN+rVV10", "starting_structure": "a calculated one from the Alexandria database"}, "values": {"electron_mass_mₑ": 42, "electron_masses_by_direction_mₑ": {"in the ab plane": 39, "along c": "over 50"}, "electron_density_of_states_mass_mₑ": 31, "effective_density_of_conduction_states_at_300_K_per_cm3": 4.4e+21, "conduction_bottom_at": "M", "distance_to_the_next_conduction_band_eV": 0.0, "hole_mass_mₑ": 16, "hole_masses_by_direction_mₑ": {"in the ab plane": 25, "along c": 8.9}, "hole_density_of_states_mass_mₑ": 26, "effective_density_of_valence_states_at_300_K_per_cm3": 3.4e+21, "valence_top_at": "near k = (0.53, −0.06, 0.34)", "distance_to_the_next_valence_band_eV": 0.0}, "ground_state": {"method": "r²SCAN+rVV10", "program": "dft", "energy_above_hull_meV_per_atom": 51, "magnetic_order": "none"}, "notes_on_the_results": {"notes": ["The conduction band comes within 0.02 eV of its bottom at a point near k = (0.53, −0.06, 0.34) too.", "Electrons, whose edge lies at M: 38.8 mₑ in the ab plane and 51 along c, with a harmonic mean of 42.2. Their band comes within 0.02 eV of that edge at a point near k = (0.53, −0.06, 0.34), where the gap counts as direct. Their density-of-states mass, with all bands and valleys, is 31.4 mₑ. At the edge's own wavevector, the next band lies 0.01 eV higher. Among the states within 0.1 eV of the edge, that vertical distance falls to zero.", "A check of the slopes at some points suggests that the interpolation makes the electrons about 9% too heavy."], "on_the_method": {"known_error": "We have no test on bands as narrow as its electrons' and holes', whose masses depend strongly on the functional, and whose real carriers often hop as small polarons."}}, "run_times": {"this_property": ["r²SCAN+rVV10 single point with band energies, 5 runs (18 atoms, 32 k-points): from 7 s (bands at 24 k-points) to 89 s (bands at 320 k-points) on 16 vCPUs, summing to 3.9 min.", "r²SCAN+rVV10 single point with band energies (18 atoms, 32 k-points, bands at 1 k-point): 10 s on 4 vCPUs (AMD EPYC).", "BoltzTraP2, band interpolation and Boltzmann transport (18 atoms, 19 bands, 140 irreducible k-points): 7 s on 4 vCPUs (AMD EPYC).", "Together these used 64 vCPU-minutes."]}}